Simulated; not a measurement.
{"formula": "Ag2WO4", "space_group": "Fd-3m", "property": "relaxed structure and ground state", "method": {"name": "PBE0", "program": "dft", "in_general": "The crystal is relaxed with density functional theory in a plane-wave PAW code, using PBE0, a hybrid functional with a quarter of exact exchange, with spin. DFT starts from a learned potential's guess (PET-MAD or PET-OMat) where that lies near the starting structure, and from the starting structure too where the guess goes far. A few collinear magnetic orders are tried wherever a moment survives, and the relaxation keeps the starting symmetry unless such an order lowers it. All this is at 0 K, for perfectly ordered crystals, without zero-point energy, spin–orbit coupling, a Hubbard U or long-range dispersion forces. Here r²SCAN relaxes each crystal first and searches its magnetic orders. PBE0 then relaxes it again on a coarser k-mesh, and its energy is corrected to the usual mesh by the change that r²SCAN shows between the two. In HSE06, where we tested it, that leaves an error of about 2 meV per atom in an insulator, and up to 20 in a metal. Where both functionals give a crystal no moments and a gap of over 0.15 eV, and r²SCAN shows that the coarser mesh displaces its structure, that is corrected in the same way.", "caveats": ["PBE0 is meant for wide gaps. In our tests, those that it put under 5 eV were 0.5 eV too wide on average, though ZnO's and AgCl's were a little too narrow."]}, "structure": {"origin_choice": 2, "cell": {"a": 9.428}, "sites": [["Ag", "16c", 0, 0, 0], ["W", "8b", 0.375, 0.375, 0.375], ["O", "32e", 0.2662, 0.2662, 0.2662]], "relaxed_in": "PBE0", "starting_structure": "a calculated one from the Open Quantum Materials Database", "before_relaxation": {"space_group": "Fd-3m", "origin_choice": 2, "cell": {"a": 9.34}, "sites": [["Ag", "16c", 0, 0, 0], ["W", "8b", 0.375, 0.375, 0.375], ["O", "32e", 0.2635, 0.2635, 0.2635]]}}, "values": {"volume_Å3_per_atom": 14.96, "density_g_per_cm3": 7.35, "formation_energy_eV_per_atom": -1.269, "band_gap_eV": 4.1, "least_direct_gap_eV": 4.1, "magnetic_order": "none"}, "notes_on_the_results": {"notes": ["Relaxed Ag₂WO₄: space group Fd-3m, 14 atoms in the primitive cell, 14.96 Å³ per atom, 7.35 g/cm³", "Neighbours: Ag has 6 O at 2.52 Å [AgO₆ octahedron, angles 83 to 97°]. W has 4 O at 1.78 Å [WO₄ tetrahedron]. O has 1 W at 1.78 Å and 3 Ag at 2.52 Å. The shortest Ag–Ag distance is 3.33 Å and Ag–W 3.91 Å.", "Formation energy: −1.269 eV per atom, from fcc Ag (space group Fm-3m), bcc W (space group Im-3m) and O₂ molecules.", "Magnetism: no moments.", "r²SCAN had relaxed the crystal to 14.57 Å³ per atom.", "Band gap (PBE0): 4.10 eV, direct, at Γ. On this structure r²SCAN's gap is 2.15 eV, and direct. PBE0 is meant for wide gaps. In our tests, those that it put under 5 eV were 0.5 eV too wide on average, though ZnO's and AgCl's were a little too narrow."]}, "run_times": {"this_calculation": ["The learned potential PET-MAD, first guess at the structure, which DFT may not use (14 atoms): 17 s on 4 vCPUs (AMD EPYC).", "r²SCAN single point, 4 runs (14 atoms): from 4 s (3×3×3 k-mesh) to 10 s (4×4×4 k-mesh, spin-polarised) on 4 vCPUs (AMD EPYC), summing to 27 s.", "r²SCAN relaxation (14 atoms, 4×4×4 k-mesh, 5 steps): 12 s on 4 vCPUs (AMD EPYC).", "PBE0 relaxation (14 atoms, 3×3×3 k-mesh, 5 steps): 38 s on 16 vCPUs (Intel Xeon).", "r²SCAN single point with band energies, 2 runs (14 atoms, 4×4×4 k-mesh): 9 s (bands at 2 k-points) and 15 s (bands at 32 k-points) on 4 vCPUs (AMD EPYC).", "PBE0 single point (14 atoms, 4×4×4 k-mesh): 28 s on 16 vCPUs (Intel Xeon).", "Together these used 23 vCPU-minutes."]}}